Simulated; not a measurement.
{"material": "amorphous SiO₂/largely crystalline HfO₂ with an oxide layer of 75% Yb and 25% Mg", "family": "dipole layers between amorphous silica and largely crystalline hafnia", "design": {"dopant": "Mg", "codopant": "Yb", "share": 75}, "added_cations_1e14_per_cm2": {"Mg": 1.81, "Yb": 5.44}, "method": "Learned potentials made this structure. NEP89 quenched the two films, and PET-MAD relaxed them, and then, with every mass set to 25 u, melted the middle of the stack at 5000 K, held it at 3200 K for 4.5 ps, cooled it to 1400 K in 9 ps and then to 100 K, and relaxed it. r²SCAN in VASP at 420 eV (PAW, Γ point, dipole correction) then relaxed it for up to 12 steps, towards 0.12 eV/Å. Atoms tagged 0 stayed where the potentials put them, and those tagged 2 moved as one body. A threshold shift is the vacuum step of a blank, which is the same stack with a layer of HfO₂, less this stack's. The learned potential is poor for open 4f shells, so it melted Lu in place of Yb, and only the DFT relaxation tells the two apart. There Yb is trivalent, with its 4f electrons held in the core, so their levels are left out of the gap. Our DFT code has no PAW file of Eu, Gd or Yb with 4f in the core, so VASP calculated these cells. The undoped ones are our DFT code's.", "check_against_measurements": "This method missed its check: for six elements, differences between mean shifts were 0.32 V off, where 0.25 was allowed and predicting no change gives 0.44. That supports a large change's direction, and not its size. The other quantities are unchecked. No measured shift was compared for Yb.", "limits": "There is no silicon channel, gate metal or fixed charge, and the layer was put at the interface by hand. The potentials have no explicit long-range electrostatics. PET-MAD's energies favour large dipoles more than r²SCAN's do, so it probably exaggerates differences between layers. The slab's free faces can set its gap. The melt's height is fixed by an assumed volume for each oxide, which the added thickness mostly repeats.", "note": "This is one small glass. Its step scatters from glass to glass by 0.6 to 1.2 V, depending on the layer, so only the mean of many is a prediction. A state's shares are of its weight inside VASP's PAW spheres, and another division would give other shares.", "zero_of_the_shifts": "The blank only adds HfO₂ to HfO₂, which should shift nothing, yet its vacuum step lies 0.26 ± 0.05 V from that of the stack with no layer, for an unknown cause. So the zero of these shifts is unsure by about that much, and those from the blank were mostly more negative than the measured ones.", "threshold_shift_of_all_cells_V": {"mean": -0.277, "standard_error": 0.067, "cells": 126, "mean_from_the_stack_with_no_layer": -0.003}, "r2SCAN": {"vacuum_step_hafnia_less_silica_eV": -0.451, "slab_gap_eV": 3.832, "highest_filled_state_shares": {"O": 0.94, "Si": 0.0, "Hf": 0.06, "Yb": 0.0, "Mg": 0.0}, "lowest_empty_state_shares": {"O": 0.16, "Si": 0.0, "Hf": 0.83, "Yb": 0.01, "Mg": 0.0}, "threshold_shift_V": -1.137, "largest_force_left_eV_per_angstrom": 0.091, "dopants": {"Mg": {"effective_coordination_number": 4.72, "oxygen_bond_angstrom": 2.121, "share_of_its_oxygens_on_Si": 0.67, "share_of_its_oxygens_on_Hf": 0.33}, "Yb": {"effective_coordination_number": 5.58, "oxygen_bond_angstrom": 2.247, "share_of_its_oxygens_on_Si": 0.73, "share_of_its_oxygens_on_Hf": 0.38}}, "Si_O_Si_bridges": 40, "oxygens_on_one_Si": 17, "O_O_bonds": 0}, "structure_from_the_learned_potentials": {"cell_angstrom": [10.5, 10.5, 29.0], "elements": "O Si O O Si O O O O O O O Si Si O O Si Si O O Si O O O O O O Si Si O Si Si O Si Si Si O Si O O O Si Si O O O O O Si Si O O Si Si O O O O O O Si O O O O Si O O O O Si O O O O Hf O O Hf O O O O O O O Hf O O O O O O Hf O O O O Hf O O O Hf Hf O O Hf Hf O O O O O O O O Hf O Hf O Hf Hf O Hf O Hf O Hf O Hf Hf O Hf O O Hf O Hf Hf O O Hf O Hf Yb Yb O O O O O O Yb Yb O Yb O O Mg Yb Mg O O", "tags": "1110101000100111000001001001111110110001010111110001001000010100101100101222221122111122212121221122121111222111111212221222212121112121222112111111111111111111111", "positions_angstrom": [[2.66, 5.324, 10.434], [2.373, 9.589, 16.312], [0.122, 1.13, 10.765], [10.174, 3.996, 5.326], [9.164, 2.469, 13.684], [6.128, 1.006, 5.804], [5.486, 1.295, 10.225], [4.032, 7.667, 8.427], [0.287, 7.834, 7.642], [8.171, 8.088, 7.991], [8.579, 9.85, 11.278], [9.475, 1.37, 5.717], [5.433, 10.312, 6.698], [3.096, 3.937, 9.567], [9.81, 8.238, 9.922], [8.576, 1.759, 12.327], [9.619, 8.668, 8.391], [2.504, 10.096, 6.959], [2.319, 4.42, 5.704], [2.261, 8.677, 6.157], [0.765, 8.012, 6.097], [7.388, 7.248, 10.124], [1.303, 0.606, 6.586], [10.314, 9.224, 5.486], [9.573, 7.501, 14.521], [5.412, 8.695, 6.38], [7.575, 3.194, 5.628], [4.074, 5.112, 11.439], [4.509, 0.352, 11.141], [4.43, 3.793, 10.522], [10.49, 7.656, 13.2], [8.988, 0.904, 11.005], [10.365, 4.614, 9.911], [4.936, 7.294, 7.123], [5.945, 7.033, 12.538], [1.619, 1.773, 11.057], [6.409, 2.52, 7.93], [6.594, 1.3, 8.991], [6.242, 6.45, 7.57], [2.036, 2.752, 9.795], [8.523, 5.543, 8.55], [8.296, 8.227, 11.135], [10.264, 0.127, 6.37], [8.064, 1.334, 9.704], [3.625, 4.985, 12.948], [3.358, 9.282, 17.575], [7.986, 3.066, 14.692], [5.231, 6.233, 11.286], [9.132, 2.937, 6.034], [0.816, 5.0, 5.958], [6.099, 10.469, 8.181], [2.316, 8.001, 10.549], [6.217, 2.586, 6.305], [9.75, 4.507, 8.423], [7.004, 8.236, 12.274], [9.269, 3.171, 7.638], [0.504, 5.069, 7.556], [4.152, 6.164, 6.246], [0.719, 6.55, 5.394], [4.475, 9.381, 10.397], [3.755, 4.588, 6.477], [6.585, 6.048, 13.662], [2.544, 9.824, 8.552], [3.454, 4.271, 8.041], [9.423, 7.274, 11.991], [7.463, 6.754, 8.563], [4.946, 0.195, 12.673], [9.908, 3.878, 13.324], [3.888, 0.28, 6.557], [4.923, 3.544, 5.978], [3.319, 8.705, 9.482], [9.679, 10.195, 7.833], [9.31, 0.931, 19.901], [2.714, 2.417, 21.654], [10.489, 2.409, 21.849], [4.119, 7.658, 22.144], [2.747, 0.66, 23.605], [7.998, 0.661, 23.606], [3.486, 4.171, 16.61], [7.62, 9.834, 15.207], [10.482, 5.905, 21.853], [7.992, 4.16, 23.62], [3.925, 2.666, 17.772], [3.736, 4.187, 20.054], [9.902, 6.664, 17.574], [3.22, 10.016, 14.976], [9.366, 4.156, 22.145], [2.743, 4.157, 23.615], [0.308, 0.654, 23.664], [6.176, 1.463, 16.335], [2.706, 5.903, 21.657], [6.214, 9.583, 18.142], [7.956, 5.903, 21.659], [8.329, 5.628, 18.517], [7.965, 2.419, 21.659], [10.489, 9.404, 21.846], [0.964, 9.963, 19.115], [5.306, 4.41, 15.796], [1.456, 2.408, 23.237], [7.995, 7.656, 23.61], [2.832, 5.825, 15.39], [5.554, 7.663, 23.674], [6.845, 3.33, 16.441], [5.318, 7.808, 17.813], [8.572, 1.819, 17.636], [6.948, 3.78, 18.492], [4.119, 4.16, 22.144], [6.707, 2.411, 23.241], [5.235, 9.408, 21.853], [10.114, 1.303, 14.426], [4.085, 7.732, 19.881], [1.19, 2.326, 18.771], [9.185, 7.433, 19.986], [1.915, 4.981, 17.891], [6.882, 6.84, 18.431], [0.304, 7.657, 23.669], [7.387, 0.099, 17.03], [5.558, 0.66, 23.667], [9.37, 7.654, 22.142], [5.552, 4.16, 23.673], [2.987, 5.956, 19.409], [4.124, 0.661, 22.141], [2.743, 7.656, 23.612], [6.702, 5.909, 23.245], [5.24, 2.412, 21.852], [8.113, 2.588, 19.592], [5.232, 5.911, 21.858], [10.455, 0.959, 18.204], [2.713, 9.407, 21.656], [10.258, 8.272, 18.707], [1.183, 6.3, 16.528], [9.382, 9.712, 17.369], [1.455, 9.404, 23.237], [5.335, 7.865, 15.862], [7.965, 9.407, 21.657], [3.004, 2.405, 19.459], [0.301, 4.155, 23.671], [9.376, 0.656, 22.139], [6.705, 9.408, 23.239], [3.729, 0.592, 19.962], [2.422, 3.088, 15.222], [1.451, 5.904, 23.241], [9.196, 4.154, 19.862], [2.813, 9.324, 19.561], [0.641, 6.482, 10.501], [1.62, 4.509, 13.734], [1.666, 2.466, 12.537], [8.155, 4.977, 16.576], [1.262, 0.344, 16.407], [0.237, 5.236, 15.271], [4.207, 6.018, 17.852], [1.296, 8.35, 16.186], [5.468, 9.534, 14.369], [1.85, 1.29, 14.383], [1.192, 6.613, 12.733], [9.804, 9.611, 15.167], [2.872, 0.711, 11.129], [0.751, 9.083, 13.342], [2.72, 8.131, 12.531], [8.658, 5.334, 14.546], [4.814, 6.18, 14.8], [1.607, 7.491, 19.105], [4.612, 7.774, 13.258]]}, "structure_after_r2SCAN": {"cell_angstrom": [10.5, 10.5, 29.0], "elements": "O Si O O Si O O O O O O O Si Si O O Si Si O O Si O O O O O O Si Si O Si Si O Si Si Si O Si O O O Si Si O O O O O Si Si O O Si Si O O O O O O Si O O O O Si O O O O Si O O O O Hf O O Hf O O O O O O O Hf O O O O O O Hf O O O O Hf O O O Hf Hf O O Hf Hf O O O O O O O O Hf O Hf O Hf Hf O Hf O Hf O Hf O Hf Hf O Hf O O Hf O Hf Hf O O Hf O Hf Yb Yb O O O O O O Yb Yb O Yb O O Mg Yb Mg O O", "tags": "1110101000100111000001001001111110110001010111110001001000010100101100101222221122111122212121221122121111222111111212221222212121112121222112111111111111111111111", "positions_angstrom": [[2.573, 5.302, 10.387], [2.115, 9.514, 16.132], [0.082, 1.052, 10.706], [10.174, 3.996, 5.326], [9.002, 2.453, 13.549], [6.128, 1.006, 5.804], [5.487, 1.309, 10.221], [4.032, 7.667, 8.427], [0.287, 7.834, 7.642], [8.171, 8.088, 7.991], [8.504, 9.821, 11.244], [9.475, 1.37, 5.717], [5.433, 10.312, 6.698], [3.024, 3.911, 9.537], [9.799, 8.243, 9.919], [8.458, 1.745, 12.185], [9.619, 8.668, 8.391], [2.504, 10.096, 6.959], [2.319, 4.42, 5.704], [2.261, 8.677, 6.157], [0.765, 8.012, 6.097], [7.32, 7.237, 10.102], [1.303, 0.606, 6.586], [10.314, 9.224, 5.486], [9.399, 7.473, 14.426], [5.412, 8.695, 6.38], [7.575, 3.194, 5.628], [3.974, 5.108, 11.404], [4.466, 0.374, 11.104], [4.32, 3.75, 10.541], [10.344, 7.606, 13.125], [8.952, 0.855, 10.932], [10.356, 4.597, 9.91], [4.936, 7.294, 7.123], [5.789, 7.064, 12.457], [1.554, 1.751, 10.97], [6.409, 2.52, 7.93], [6.594, 1.3, 8.991], [6.242, 6.45, 7.57], [1.957, 2.721, 9.697], [8.523, 5.543, 8.55], [8.192, 8.21, 11.124], [10.264, 0.127, 6.37], [8.083, 1.29, 9.614], [3.507, 5.012, 12.913], [3.098, 9.226, 17.396], [7.791, 3.017, 14.523], [5.118, 6.232, 11.2], [9.132, 2.937, 6.034], [0.816, 5.0, 5.958], [6.099, 10.469, 8.181], [2.288, 7.996, 10.525], [6.217, 2.586, 6.305], [9.75, 4.507, 8.423], [6.88, 8.244, 12.218], [9.269, 3.171, 7.638], [0.504, 5.069, 7.556], [4.152, 6.164, 6.246], [0.719, 6.55, 5.394], [4.466, 9.399, 10.376], [3.755, 4.588, 6.477], [6.399, 6.048, 13.572], [2.544, 9.824, 8.552], [3.454, 4.271, 8.041], [9.286, 7.201, 11.927], [7.463, 6.754, 8.563], [4.84, 0.238, 12.652], [9.738, 3.859, 13.186], [3.888, 0.28, 6.557], [4.923, 3.544, 5.978], [3.313, 8.7, 9.479], [9.679, 10.195, 7.833], [8.991, 0.867, 19.684], [2.375, 2.34, 21.416], [10.149, 2.332, 21.611], [3.779, 7.581, 21.906], [2.407, 0.583, 23.367], [7.659, 0.584, 23.367], [3.266, 4.129, 16.474], [7.419, 9.749, 15.068], [10.143, 5.828, 21.615], [7.653, 4.082, 23.382], [3.661, 2.577, 17.578], [3.431, 4.11, 19.836], [9.618, 6.591, 17.378], [2.965, 9.928, 14.789], [9.026, 4.079, 21.906], [2.403, 4.08, 23.377], [-0.032, 0.577, 23.426], [5.928, 1.338, 16.067], [2.366, 5.826, 21.419], [5.945, 9.501, 17.943], [7.616, 5.826, 21.421], [8.052, 5.562, 18.312], [7.626, 2.342, 21.421], [10.149, 9.326, 21.607], [0.654, 9.891, 18.917], [5.067, 4.313, 15.62], [1.116, 2.331, 22.998], [7.656, 7.579, 23.372], [2.579, 5.768, 15.271], [5.214, 7.586, 23.436], [6.6, 3.22, 16.234], [5.026, 7.734, 17.65], [8.287, 1.752, 17.422], [6.62, 3.664, 18.271], [3.779, 4.083, 21.906], [6.368, 2.334, 23.003], [4.895, 9.331, 21.614], [9.938, 1.287, 14.292], [3.76, 7.667, 19.676], [0.905, 2.24, 18.57], [8.878, 7.355, 19.76], [1.645, 4.891, 17.729], [6.588, 6.739, 18.199], [-0.036, 7.58, 23.431], [7.136, 0.023, 16.869], [5.219, 0.583, 23.429], [9.031, 7.577, 21.903], [5.212, 4.082, 23.435], [2.684, 5.882, 19.221], [3.785, 0.584, 21.902], [2.404, 7.579, 23.374], [6.363, 5.832, 23.006], [4.9, 2.335, 21.613], [7.784, 2.516, 19.376], [4.892, 5.834, 21.62], [10.158, 0.897, 18.024], [2.373, 9.33, 21.418], [9.966, 8.198, 18.501], [0.934, 6.237, 16.388], [9.116, 9.651, 17.186], [1.115, 9.327, 22.998], [5.044, 7.794, 15.714], [7.625, 9.33, 21.419], [2.715, 2.332, 19.244], [-0.039, 4.078, 23.432], [9.036, 0.579, 21.901], [6.366, 9.331, 23.0], [3.412, 0.514, 19.744], [2.201, 3.062, 15.091], [1.112, 5.826, 23.002], [8.874, 4.071, 19.639], [2.491, 9.257, 19.352], [0.607, 6.494, 10.44], [1.438, 4.482, 13.619], [1.551, 2.47, 12.433], [7.887, 4.875, 16.403], [1.01, 0.269, 16.228], [0.008, 5.19, 15.118], [3.924, 5.949, 17.681], [1.048, 8.274, 16.023], [5.272, 9.542, 14.319], [1.663, 1.267, 14.27], [1.074, 6.599, 12.669], [9.584, 9.589, 15.016], [2.826, 0.72, 11.059], [0.571, 9.058, 13.221], [2.538, 8.215, 12.525], [8.453, 5.292, 14.408], [4.564, 6.095, 14.625], [1.311, 7.414, 18.862], [4.448, 7.816, 13.127]]}, "run_times": ["melt and quench of 2 cells with the learned potential PET-MAD, 64 runs (163 atoms): 2,110 to 5,695 s each on 4 vCPUs (AMD EPYC, Intel Xeon).", "r²SCAN relaxation in VASP, 128 runs (163 atoms): 940 to 15,876 s each on 16 vCPUs (AMD EPYC, Intel Xeon).", "HSE06 single point in VASP, 4 runs (163 atoms): 1,570 to 2,206 s each on 16 vCPUs (AMD EPYC)."]}